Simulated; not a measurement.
{"formula": "VCo4Ni15", "space_group": "P4/mmm", "property": "magnetic ground state among collinear orders", "method": {"name": "r²SCAN", "program": "dft", "known_error": "On metals of V to Ni other than oxides and halides in our tests, it told rightly whether a magnet has a net moment or is an antiferromagnet in 82 of 96, made strong magnets' net moments 14% too large on average, and gave moments to 13 of 22 that have no magnetic order. Its competing phases and elements may have used any of our builds. Put on one zero, their energies agreed within 0.13 meV per atom in nine of ten, but about one magnetic run in fifty ended in another state."}, "notes": ["The moments are spins alone, and a site's is that within a sphere whose radius is about 0.4 of its atom's shortest bond.", "A label such as Co1 counts that element's sites, in the structure's order.", "r²SCAN puts the magnetic metals Cr, Fe and Co too low in energy beside many of their compounds, so one that has been made can seem unstable, most of all where that element is among its competing phases.", "Plain r²SCAN's moments in the antiferromagnetic metals that we tested were about right where the measured ones are large, but 1 to 2 μB too high where those are about 2 μB or less. Plain r²SCAN also gives moments, small or large, to many metals that have no magnetic order."], "caution": "Some of these results are doubtful; see the notes after them.", "structure": {"cell": {"a": 3.499, "c": 17.492}, "sites": [["V", "1a", 0, 0, 0], ["Co", "2g", 0, 0, 0.2023], ["Co", "2g", 0, 0, 0.4003], ["Ni", "1c", 0.5, 0.5, 0], ["Ni", "2e", 0, 0.5, 0.5], ["Ni", "2h", 0.5, 0.5, 0.2004], ["Ni", "2h", 0.5, 0.5, 0.4002], ["Ni", "4i", 0, 0.5, 0.1001], ["Ni", "4i", 0, 0.5, 0.3009]], "relaxed_in": "r²SCAN", "starting_structure": "a calculated one from the Alexandria database"}, "values": {"magnetic_order": "antiferromagnetic", "kind_of_order_is_decided_in_this_method": false, "net_moment_μB_per_formula_unit": 0.0, "site_moments_μB": {"Co1": [2.12, -2.12], "Co2": [2.12, -2.12], "Ni2": [0.8, -0.8], "Ni3": [0.76, -0.76], "Ni4": [0.78, -0.78], "Ni5": [0.46, -0.46], "Ni6": [0.81, -0.81]}, "list_of_orders": [{"order": "the ground state's order (spins opposed in none of the Co1–Ni6 pairs at 2.45 Å, none of the Ni4–Ni4 pairs at 3.50 Å and 1/5 of the Ni3–Ni3 pairs at 7.00 Å)", "energy_meV_per_magnetic_atom": -2.0}, {"order": "parallel spins", "energy_meV_per_magnetic_atom": 0}, {"order": "parallel spins with another filling of the orbitals", "energy_meV_per_magnetic_atom": 7.5}, {"order": "spins opposed in all of the Co1–Ni6 pairs at 2.45 Å, none of the Ni4–Ni4 pairs at 3.50 Å and 1/5 of the Ni3–Ni3 pairs at 7.00 Å (0.4 to 0.9 μB on Ni)", "energy_meV_per_magnetic_atom": 41}]}, "ground_state": {"method": "r²SCAN", "program": "dft", "energy_above_hull_meV_per_atom": 32}, "notes_on_the_results": {"notes": ["By their coarse meshes of k-points, the list's energies can be several meV off.", "The magnetic order is undecided, since the lowest states are too close to rank with confidence. One of them has a net moment of 16.7 μB per formula unit, and the values are for another. Spins are parallel out to 6.99 Å, and opposed in 1/5 of the Ni3–Ni3 pairs at 7.00 Å and in all of the Co1–Co1 pairs at 7.08 Å. That leaves out the Ni atoms with smaller moments.", "This is the lowest state found from 57 collinear starts. The list's distances and energies, per magnetic atom, are from rougher runs with fewer k-points, on the structure relaxed from parallel spins. With the two compared states relaxed and with the full k-points, this state lies 2.5 meV per magnetic atom below parallel spins. The list leaves out further states, from +3.5 up. The atoms that count as magnetic here are all of the Co and 2/3 of the Ni."]}}